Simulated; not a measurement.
{"formula": "Sc3Zn3Al2", "space_group": "Cmcm", "property": "electric field gradients and quadrupole couplings", "method": {"name": "r²SCAN", "program": "dft", "known_error": "In our tests on 74 crystals, none a known magnet or with a U, 83 quadrupole couplings lay typically 10% from the measured ones, but small ones can be far off, and in four salts with nearly degenerate d orbitals Fe's Mössbauer splittings were mostly 1.6 to 3 times too large."}, "notes": ["The gradients are for atoms at rest. Vzz is the tensor's principal value of largest size. A coupling is the size of eQVzz/h, for the isotope's tabulated quadrupole moment Q (Stone, IAEA, INDC(NDS)-0833, 2021). A site's number counts its element's sites in the structure's order.", "The gradients are those of the magnetic state, whose order, uneven filling of the orbitals or slight distortion can give a site a gradient or an asymmetry that the structure's symmetry forbids. Where it makes a site's atoms differ, the largest is given. An NQR line leaves out the hyperfine field of that order, which would split it."], "caution": "Some of these results are doubtful; see the notes after them.", "structure": {"cell": {"a": 4.149, "b": 10.388, "c": 13.617}, "sites": [["Sc", "4c", 0, 0.1443, 0.25], ["Sc", "8f", 0, 0.4256, 0.1155], ["Zn", "4c", 0, 0.8542, 0.25], ["Zn", "8f", 0, 0.1034, 0.0418], ["Al", "8f", 0, 0.2845, 0.5928]], "relaxed_in": "r²SCAN", "starting_structure": "a calculated one from the Alexandria database"}, "values": {"sites": {"Sc1": {"Vzz_1e21_V_per_m2": 2.25, "asymmetry": 0.61, "isotope": "45Sc", "quadrupole_coupling_size_MHz": 12.0, "highest_NQR_line_MHz": 2.46}, "Sc2": {"Vzz_1e21_V_per_m2": 1.76, "asymmetry": 0.9, "isotope": "45Sc", "quadrupole_coupling_size_MHz": 9.37, "highest_NQR_line_MHz": 1.83}, "Zn1": {"Vzz_1e21_V_per_m2": 2.03, "asymmetry": 0.75, "isotope": "67Zn", "quadrupole_coupling_size_MHz": 5.97, "highest_NQR_line_MHz": 1.65}, "Zn2": {"Vzz_1e21_V_per_m2": 2.54, "asymmetry": 0.17, "isotope": "67Zn", "quadrupole_coupling_size_MHz": 7.48, "highest_NQR_line_MHz": 2.23}, "Al": {"Vzz_1e21_V_per_m2": 1.44, "asymmetry": 0.67, "Vzz_axis": "at 82° to its shortest bond (to Zn)", "isotope": "27Al", "quadrupole_coupling_size_MHz": 5.1, "highest_NQR_line_MHz": 1.43}}}, "ground_state": {"method": "r²SCAN", "program": "dft", "energy_above_hull_meV_per_atom": 55, "magnetic_order": "ferromagnetic", "kind_of_order_is_decided_in_this_method": false}, "notes_on_the_results": {"notes": ["By Löwdin's projections, Al's p orbital along the axis of Vzz holds 0.99 electrons, and the two across it 1.09 each on average. These counts move charge from anions to cations, so they compare only between sites with like neighbours, and to about 0.03 electron. In our tests an imbalance of under 0.2 electron followed the gradient poorly.", "At Sc1, Sc2, Zn1 and Zn2, a coarser mesh of k-points may change the gradient by up to a quarter, or by 0.04 × 10²¹ V/m² where it is small.", "Where the asymmetry is near 1, Vzz's sign and axis say little.", "The remaining notes are on the crystal's structure and ground state.", "The magnetic order is undecided, since a rougher run with opposed spins, which are slight within the atomic spheres, ended near or below parallel spins and wasn't followed up. DFT often gives a metal weak moments that the real one lacks, so this one's may not be real."]}, "run_times": {"this_property": ["r²SCAN single point with electric field gradients, 2 runs (16 atoms, spin-polarised): 48 s (324 k-points) and 83 s (648 k-points) on 16 vCPUs (AMD EPYC).", "r²SCAN single point (16 atoms, 324 k-points, spin-polarised): 65 s on 16 vCPUs (AMD EPYC).", "Together these used 52 vCPU-minutes."]}}